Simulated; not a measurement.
{"formula": "LaAu", "space_group": "Pnma", "property": "Raman spectrum", "method": {"name": "harmonic modes at Γ, from force constants by perturbation theory in r²SCAN", "program": "The DFT code, with our own scripts for the modes and their symmetries", "known_error": "In our tests on 8 metals, half of 23 measured Raman lines were met within 2.1%, but three were 13 to 15% off."}, "notes": ["The lines' areas aren't calculated.", "The k-points can move a metal's low modes far: in our tests a denser mesh raised one by half in one metal, and made a large imaginary one real in another.", "The values leave out spin–orbit coupling."], "caution": "Some of these results are doubtful; see the notes after them.", "values": {"lines_allowed_by_symmetry": 12, "strongest_line_cm-1": null, "strongest_line_percent_of_area": null, "strongest_line_efficiency_1e-9_per_cm_per_sr": null, "total_efficiency_1e-9_per_cm_per_sr": null, "lines": [{"frequency_cm-1": 43, "symmetry": "Ag", "kinetic_energy_and_motion": "La 59%, Au 41%"}, {"frequency_cm-1": 61, "symmetry": "Ag", "kinetic_energy_and_motion": "Au 93%"}, {"frequency_cm-1": 63, "symmetry": "B2g", "kinetic_energy_and_motion": "Au 87%"}, {"frequency_cm-1": 69, "symmetry": "B1g", "kinetic_energy_and_motion": "Au 75%, La 25%"}, {"frequency_cm-1": 70, "symmetry": "B2g", "kinetic_energy_and_motion": "Au 97%"}, {"frequency_cm-1": 79, "symmetry": "B3g", "kinetic_energy_and_motion": "La 70%, Au 30%"}, {"frequency_cm-1": 82, "symmetry": "Ag", "kinetic_energy_and_motion": "La 85%"}, {"frequency_cm-1": 86, "symmetry": "Ag", "kinetic_energy_and_motion": "Au 51%, La 49%"}, {"frequency_cm-1": 87, "symmetry": "B3g", "kinetic_energy_and_motion": "Au 70%, La 30%"}, {"frequency_cm-1": 108, "symmetry": "B2g", "kinetic_energy_and_motion": "La 97%"}, {"frequency_cm-1": 115, "symmetry": "B1g", "kinetic_energy_and_motion": "La 75%, Au 25%"}, {"frequency_cm-1": 121, "symmetry": "B2g", "kinetic_energy_and_motion": "La 87%"}], "optical_modes_by_where_symmetry_allows_them": {"Raman": "4Ag + 2B1g + 4B2g + 2B3g", "infrared": "3B1u + B2u + 3B3u", "neither Raman nor infrared": "2Au"}}, "structure": {"cell": {"a": 7.647, "b": 4.874, "c": 5.928}, "sites": [["La", "4c", 0.1873, 0.25, 0.1455], ["Au", "4c", 0.0406, 0.25, 0.6504]], "relaxed_in": "r²SCAN", "starting_structure": "a calculated one from the Materials Project"}, "ground_state": {"method": "r²SCAN", "program": "dft", "energy_above_hull_meV_per_atom": 0, "magnetic_order": "none"}, "notes_on_the_results": {"notes": ["In r²SCAN the crystal has no gap, so any laser would be in resonance.", "A separate calculation of its harmonic spectrum, by frozen waves, found no imaginary mode at its own wavevectors."]}, "run_times": {"this_property": ["r²SCAN DFPT Γ-point phonons with their ground state (8 atoms, 400 k-points): 9.9 min on 16 vCPUs (Intel Xeon)."]}}